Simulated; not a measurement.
{"formula": "CsB3O5", "space_group": "P2_12_12_1", "property": "relaxed structure and ground state", "method": {"name": "RPBE", "program": "dft", "in_general": "The crystal is relaxed with density functional theory in a plane-wave PAW code, using RPBE, a GGA functional, with spin. DFT starts from a learned potential's guess (PET-MAD or PET-OMat) where that lies near the starting structure, and from the starting structure too where the guess goes far. A few collinear magnetic orders are tried wherever a moment survives, and the relaxation keeps the starting symmetry unless such an order lowers it. All this is at 0 K, for perfectly ordered crystals, without zero-point energy, spin–orbit coupling, a Hubbard U or long-range dispersion forces."}, "values": {"volume_Å3_per_atom": 15.62, "density_g_per_cm3": 2.9, "formation_energy_eV_per_atom": -2.299, "band_gap_eV": 5.12, "least_direct_gap_eV": 5.19, "magnetic_order": "none"}, "structure": {"cell": {"a": 6.354, "b": 8.697, "c": 10.177}, "sites": [["Cs", "4a", 0.0111, 0.2506, 0.1438], ["B", "4a", 0.0234, 0.9269, 0.7985], ["B", "4a", 0.041, 0.1501, 0.6378], ["B", "4a", 0.259, 0.6323, 0.0339], ["O", "4a", 0.0602, 0.7729, 0.7814], ["O", "4a", 0.1196, 0.5699, 0.9458], ["O", "4a", 0.1274, 0.4778, 0.6092], ["O", "4a", 0.1365, 0.0312, 0.7247], ["O", "4a", 0.2132, 0.2136, 0.555]], "relaxed_in": "RPBE", "starting_structure": "a measured one from the Crystallography Open Database", "before_relaxation": {"space_group": "P2_12_12_1", "cell": {"a": 6.213, "b": 8.521, "c": 9.17}, "sites": [["Cs", "4a", 0.0196, 0.2412, 0.1293], ["B", "4a", 0.0288, 0.9247, 0.8051], ["B", "4a", 0.0755, 0.149, 0.6477], ["B", "4a", 0.2342, 0.629, 0.0306], ["O", "4a", 0.0376, 0.772, 0.7672], ["O", "4a", 0.0857, 0.5656, 0.9435], ["O", "4a", 0.127, 0.4786, 0.5974], ["O", "4a", 0.1679, 0.0306, 0.7449], ["O", "4a", 0.248, 0.2147, 0.5589]]}}, "measured": ["Measured at an unlisted temperature: a = 6.213 Å, b = 8.521 Å and c = 9.170 Å (Krogh-Moe, Acta Crystallographica B, 1974; COD 2105428). The relaxed volume is 15.8% larger. In the measured cell, the relaxed fractional coordinates put every atom within 0.27 Å of its measured place."], "notes_on_the_results": {"notes": ["Relaxed CsB₃O₅: space group P2_12_12_1, 36 atoms in the primitive cell, 15.62 Å³ per atom, 2.90 g/cm³", "Neighbours: Cs has 9 O at 3.07 to 3.90 Å [1 more O at 4.03 Å]. B1 and B3 have 3 O at 1.37 to 1.42 Å. B2 has 4 O (3 at 1.49 and 1 at 1.50 Å). O1 has 2 B at 1.37 and 1.49 Å (124° apart) and 1 Cs at 3.07 Å. O2 and O3 have 2 B at 1.37 to 1.50 Å (119 to 129° apart) and 2 Cs at 3.31 to 3.85 Å. O4 has 2 B at 1.38 and 1.49 Å (125° apart) and 2 Cs at 3.33 and 3.42 Å. O5 has 2 B at 1.37 and 1.49 Å (123° apart) and 1 Cs at 3.62 Å. The shortest Cs–B distance is 3.69 Å.", "Formation energy: −2.299 eV per atom, from bcc Cs (space group Im-3m), α-rhombohedral B (space group R-3m) and O₂ molecules.", "Magnetism: no moments survive from a start with parallel spins.", "Band gap (RPBE): 5.12 eV, indirect, from a point near k = (0, 0.44, 0) to Γ. The least direct gap is 5.19 eV, at Γ. Here k is in the reciprocal axes of the conventional cell."]}, "run_times": {"this_calculation": ["The learned potential PET-MAD, first guess at the structure, which DFT may not use (36 atoms): 16 s on 4 vCPUs (Intel Xeon).", "RPBE single point, 2 runs (36 atoms): 29 s (72 k-points) and 35 s (24 k-points, spin-polarised) on 4 vCPUs (AMD EPYC).", "RPBE relaxation, 2 runs (36 atoms, 24 k-points): 7 s (2 steps) and 16 s (10 steps) on 16 vCPUs (AMD EPYC).", "RPBE single point with band energies, 2 runs (36 atoms, 24 k-points): 8 s (bands at 15 k-points) and 14 s (bands at 55 k-points) on 16 vCPUs (AMD EPYC).", "Together these used 17 vCPU-minutes."]}}